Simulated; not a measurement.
{"formula": "CdHfO3", "space_group": "Pnma", "property": "refractive index and optical absorption", "method": {"name": "r²SCAN by independent particles, moved to HSE06's gap, without excitons, local fields, phonons or spin–orbit coupling", "program": "dft", "known_error": "In our tests on 54 crystals with direct gaps over 1.2 eV, it missed the refractive index measured below the gap by 3% on average, while Abbe numbers were about a quarter too high, and absorption near the edge was often only half the measured."}, "notes": ["The remaining notes are on the crystal's structure and ground state.", "The gap in r²SCAN is typically 20 to 30% too narrow, by our tests."], "structure": {"cell": {"a": 5.666, "b": 7.978, "c": 5.504}, "sites": [["Cd", "4c", 0.045, 0.25, 0.4901], ["Hf", "4a", 0, 0, 0], ["O", "4c", 0.4516, 0.25, 0.6097], ["O", "8d", 0.1934, 0.5585, 0.6897]], "relaxed_in": "r²SCAN", "starting_structure": "a calculated one from the Materials Project"}, "values": {"refractive_index_at_long_wavelengths": 2.08, "electronic_permittivity": 4.34, "refractive_index_at_589_nm": 2.13, "refractive_index_at_589_nm_by_polarisation": {"along a": 2.13, "along b": 2.12, "along c": 2.14}, "birefringence_at_long_wavelengths": 0.022, "birefringence_at_589_nm": 0.024, "abbe_number": 33, "onset_of_direct_absorption_at_1_per_μm_eV": 4.25, "onset_above_band_gap_eV": 0.2, "onset_of_direct_absorption_at_10_per_μm_eV": 5.09, "direct_absorption_at_589_nm_per_μm": 0, "efficiency_of_an_ideal_solar_cell_0.5_μm_thick_by_direct_absorption_percent": 0.0}, "ground_state": {"method": "r²SCAN", "program": "dft", "energy_above_hull_meV_per_atom": 18, "magnetic_order": "none"}, "notes_on_the_results": {"notes": ["Every transition is moved up by 0.96 eV, which makes the least direct gap 4.06 eV, as in HSE06. That is also its band gap.", "The transition across r²SCAN's least direct gap, at Γ, is weak: its Kane energy 2|p|²/m is 0.04 eV, as a mean over polarisations (0.00 along a, 0.13 along b and 0.00 along c). That is summed over the 2 transitions within about 0.03 eV of the lowest. The first transition at that point whose mean Kane energy is 1 eV or more lies 0.19 eV higher.", "The polarisations' onsets lie close together: their spread, from where one reaches 1 per μm to where all do, is 0.03 eV.", "Up to 11 eV, the mean ε₂, smoothed by 0.1 eV, has a peak of 6.7 at 7.8 eV.", "The onsets share the error of HSE06's gap. In our tests on crystals other than halides to which it gave 4 to 6 eV, HSE06 missed 14 measured band gaps by 0.4 eV on average, nearly always too narrow, and 28 edges of absorption by as much, either way."]}, "run_times": {"this_property": ["HSE06 single point with band energies (20 atoms, 24 k-points, bands at 5 k-points): 93 s on 16 vCPUs (AMD EPYC).", "r²SCAN single point with independent-particle optics (20 atoms, 72 k-points, 36-point k-mesh for the optics, 204 bands, k·p interpolation between the k-points): 97 s on 4 vCPUs (Intel Xeon).", "r²SCAN single point with independent-particle optics (20 atoms, 72 k-points, 1 k-point for the optics, 51 empty bands): 32 s on 4 vCPUs (Intel Xeon).", "Together these used 33 vCPU-minutes."]}}